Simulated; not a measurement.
{"formula": "ThHf2N4", "space_group": "Cmcm", "property": "orbital make-up of the electronic states", "method": {"name": "r²SCAN, with Löwdin's projections of the states", "program": "our DFT code", "known_error": "In our tests on 61 crystals, our DFT code and VASP agreed within 0.05 eV on a centre and 1 point on a share nine times in ten, but another choice of orbitals often changes a share by 10 to 60% of itself, and typically moves a centre by 0.1 eV, or by 0.3 for an early metal's d and 0.7 for a metal's p."}, "notes": ["Our DFT code projects the states on free atoms' orbitals, made orthogonal by Löwdin's method, and our own script averages over energy, so counts and shares are approximate.", "A shell's centre is the mean energy of the middle 80% of its filled states, over all its element's atoms, and its marks are the means around their 10% and 90% points. Its count includes its share of the bonds, so a formally empty shell has one too.", "What a shell has below the lowest energy that is counted, as in the 2s bands of N, O and F, is left out, so its count can be short.", "Energies are from the Fermi level, and states are counted down to −12 eV. A shell may have gaps between its marks, so its centre is a mean and needn't be a level. Weight in a distant band can pull a mark far out, and the centre too.", "Densities of states are of both spins, and are converged to about 5%, except beside narrow peaks and in dips. Those at the Fermi level are averaged over about 0.1 eV, so beside a steep edge they take in its tail.", "The rest of the states lies in shells that aren't named, such as most elements' outer s, or in no orbital, as between the atoms. Most metals' empty p shells aren't projected on, so their neighbours' counts and shares take in part of that weight.", "The d shell of Th is wide enough to take in part of the neighbours' states, so its weight in the filled states and at the Fermi level can be too high.", "The f shell of Th is empty in the free atom, so its count is mixed in from other states, and its weight in the filled states and at the Fermi level depends much on the projection.", "These states are calculated without spin–orbit coupling, which would split Hf 5d, Th 5f and Th 6d."], "caution": "The crystal's structure or ground state is in some doubt; see the notes after the results.", "structure": {"cell": {"a": 3.259, "b": 10.634, "c": 10.735}, "sites": [["Th", "4c", 0, 0.1096, 0.25], ["Hf", "8f", 0, 0.3661, 0.067], ["N", "4a", 0, 0, 0], ["N", "4c", 0, 0.4514, 0.25], ["N", "8f", 0, 0.2666, 0.6119]], "relaxed_in": "r²SCAN", "starting_structure": "a calculated one from the Open Quantum Materials Database"}, "values": {"filled_shells": {"Th 6d": {"electrons_per_atom": 1.6, "centre_eV": -3.1, "lower_mark_eV": -4.8, "upper_mark_eV": -1.4}, "Th 5f": {"electrons_per_atom": 0.7, "centre_eV": -1.96, "lower_mark_eV": -3.9, "upper_mark_eV": -0.7}, "Hf 5d": {"electrons_per_atom": 1.9, "centre_eV": -3.19, "lower_mark_eV": -4.7, "upper_mark_eV": -1.5}, "N 2p": {"electrons_per_atom": 4.1, "centre_eV": -2.57, "lower_mark_eV": -4.4, "upper_mark_eV": -0.9}}, "states_at_the_fermi_level_per_eV_per_atom": 0.016, "mean_states_per_eV_per_atom_in_ranges_from_the_fermi_level": {"−1.5 to 0 eV": 0.48, "−0.3 to 0 eV": 0.042, "0 to 0.3 eV": 0.014, "0 to 1.5 eV": 0.044}, "shares_at_the_fermi_level_percent": {"N 2p": 68, "Hf 5d": 16, "Th 6d": 8, "Th 5f": 4, "the rest": 3}, "states_at_the_fermi_level_per_eV_per_atom_of_its_element": {"Th 6d": 0.009, "Th 5f": 0.005, "Hf 5d": 0.009, "N 2p": 0.019}}, "ground_state": {"method": "r²SCAN", "program": "our DFT code", "energy_above_hull_meV_per_atom": 0, "magnetic_order": "none"}, "notes_on_the_results": {"notes": ["Within 1.5 eV of the Fermi level the density of states, per eV and atom and averaged over about 0.1 eV, is highest (0.82) at −0.90 eV. Within 1.5 eV of the Fermi level it is lowest (0.011) at +0.05 eV.", "The remaining notes are on the crystal's structure and ground state.", "The ground state's bands, in r²SCAN, touch or overlap only slightly, and that functional can close a real gap."]}, "run_times": {"this_property": ["Our DFT code, r²SCAN single point with density of states (14 atoms, 484 k-points, 2,646-point k-mesh for the density of states): 2.0 min on 16 vCPUs (Intel Xeon)."]}}